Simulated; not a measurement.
{"formula": "SrPd2Ge2", "space_group": "P4/nmm", "property": "optical response and colour of a metal", "method": {"name": "r²SCAN", "program": "dft", "known_error": "In our tests on 21 metals, its reflectance near 633 nm missed the measured one by 4 percentage points in the median, but by 19 to 28 in copper, TiN and AuAl₂, and in an earlier test by 38 in VN."}, "notes": ["The spectrum is that of independent particles, without local fields or spin–orbit coupling. The free electrons' damping isn't calculated, but taken as 0.1 eV. The transitions between bands are smeared by 0.1 eV, and their lifetimes, which would smooth peaks and dips, are left out.", "A reflectance is a flat surface's at normal incidence, and the colour is that of its mirror reflection in daylight. They and ε are means over polarisations. The film is free-standing and has that mean ε, and the sunlight is AM1.5G. The sphere is far smaller than the wavelength, and a value for a range is a mean over photon energy.", "The lowest plasmon is taken as the first energy at which ε₁ rises through zero with an ε₂ under 2, or under 5 if that zero is sharp. The strongest peak of energy loss can lie far higher. Over 8 eV ε₁ often grazes zero, so the plasmon can be many eV wide, and another zero could have counted. Its energy hasn't been tested against measurement."], "caution": "The crystal's structure or ground state is in some doubt; see the notes after the results.", "values": {"unscreened_plasma_energy_of_free_electrons_eV": 5.09, "least_unscreened_plasma_energy_over_polarisations_eV": 3.24, "polarisation_of_plasmon_and_onset": "across c", "lowest_plasmon_eV": 12.69, "interband_onset_eV": null, "reflectance_percent": {"450 nm": 49, "550 nm": 67, "633 nm": 71, "650 nm": 72}, "permittivity_at_633_nm": {"ε1": -11, "ε2": 10}, "interband_ε2": {"0.5 eV": 38, "0.75 eV": 59, "1 eV": 45, "1.25 eV": 26, "1.5 eV": 18, "2 eV": 9.4, "3 eV": 4.2, "5 eV": 7.2}, "plasmonic_quality_−ε1/ε2_at_633_nm": 1.1, "colour_CIELAB": {"L*": 85, "a*": -3, "b*": 16, "C*": 16}, "sunlight_absorbed_by_an_opaque_piece_percent": 31, "daylight_through_a_10_nm_film_percent": 43, "width_of_hyperbolic_range_eV": 0.0, "absorption_of_a_small_sphere_in_water_um2_per_um3": {"400 to 700 nm": 38, "700 to 1350 nm": 3.8}, "mean_interband_ε2_from_800_to_2500_nm": 38}, "structure": {"origin_choice": 2, "cell": {"a": 4.402, "c": 10.221}, "sites": [["Sr", "2c", 0.25, 0.25, 0.2534], ["Pd", "2a", 0.75, 0.25, 0], ["Pd", "2c", 0.25, 0.25, 0.6275], ["Ge", "2b", 0.75, 0.25, 0.5], ["Ge", "2c", 0.25, 0.25, 0.8775]], "relaxed_in": "r²SCAN", "starting_structure": "a calculated one from the Alexandria database"}, "ground_state": {"method": "r²SCAN", "program": "dft", "energy_above_hull_meV_per_atom": 21, "magnetic_order": "none"}, "notes_on_the_results": {"notes": ["The free electrons' plasma energy is 5.09 eV (5.8 across c and 3.2 along c). The plasmon is given for light polarised across c, where the crystal conducts best. That polarisation's ε₁ first rises through zero at 3.14 eV, but with an ε₂ of 4.9 that is too damped to count as a plasmon. With such a loss a zero counts only if its width is under a fifth of its energy, and this one's width is 2.07 eV. The lowest zero that is sharp, or has little loss, is the plasmon at 12.69 eV.", "Up to 8 eV, the mean ε₂ of the transitions between bands has local peaks of 60 at 0.8 eV and 7.6 at 5.2 eV. For light polarised across c, the ε₂ of the transitions between bands is already over 1 at 0.3 eV, the lowest energy that is looked at, so no onset is given. A clear window, in which it stays under 1 just above the plasmon, is looked for only where the plasmon lies under 5 eV.", "At 633 nm, depending on the polarisation, it reflects 72% across c and 70% along c, a contrast of 3 points by the unrounded values.", "Between 0.5 and 5 eV, a small sphere of it in water absorbs with its most prominent peak at 2.80 eV, where its cross-section for each volume is 67 μm² per μm³ and ε is −3.5 + 3.5i for the polarisation that absorbs most. The sphere's plasmon needs ε₁ near −3.5 and a small ε₂.", "From 5.96 eV to 6.87 eV, ε₁ is negative for one polarisation and positive for another, and that is the widest of several such stretches. But to count as hyperbolic it has to be larger in size than ε₂ in both, and no such range is 0.05 eV wide. Within that stretch it comes nearest at 6.24 eV, where ε is 0.52 + 4.8i across c and −0.68 + 5.0i along c.", "The remaining notes are on the crystal's structure and ground state.", "The crystal lies 21 meV per atom above another structure of this formula, one from the Materials Project in space group I4/mmm."]}, "run_times": {"this_property": ["r²SCAN single point with independent-particle optics (10 atoms, 294 k-points, 147-point k-mesh for the optics, 166 bands, k·p interpolation between the k-points): 1.7 min on 4 vCPUs (AMD EPYC)."]}}